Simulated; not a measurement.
{"formula": "Ru2AlP", "space_group": "Cmcm", "property": "band gap", "method": {"name": "HSE06, without phonons or spin–orbit coupling", "program": "dft", "known_error": "In our tests HSE06 closed several narrow gaps, of up to 0.3 eV, and an optical one of 0.75 eV. A zero can also be false where the real crystal has a lower symmetry."}, "structure": {"cell": {"a": 3.078, "b": 11.938, "c": 5.857}, "sites": [["Ru", "8f", 0, 0.1306, 0.003], ["Al", "4c", 0, 0.4966, 0.25], ["P", "4c", 0, 0.7165, 0.25]], "relaxed_in": "r²SCAN", "starting_structure": "a guess, made by putting other elements into another crystal's structure, and relaxing or resizing it with learned potentials"}, "values": {"band_gap_eV": 0.0}, "ground_state": {"method": "r²SCAN", "program": "dft", "energy_above_hull_meV_per_atom": 16, "band_gap_eV": 0.0, "magnetic_order": "none"}, "run_times": {"this_property": ["HSE06 single point with band energies (8 atoms, 162 k-points, bands at 9 k-points): 21 s on 16 vCPUs (AMD EPYC)."]}}